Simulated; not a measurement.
{"formula": "Ni9AlSi2", "space_group": "P4/mmm", "property": "orbital make-up of the electronic states", "method": {"name": "r²SCAN, with Löwdin's projections of the states", "program": "our DFT code", "known_error": "In our tests on 61 crystals, our DFT code and VASP agreed within 0.05 eV on a centre and 1 point on a share nine times in ten, but another choice of orbitals often changes a share by 10 to 60% of itself, and typically moves a centre by 0.1 eV, or by 0.3 for an early metal's d and 0.7 for a metal's p."}, "notes": ["Our DFT code projects the states on free atoms' orbitals, made orthogonal by Löwdin's method, and our own script averages over energy, so counts and shares are approximate.", "A shell's centre is the mean energy of the middle 80% of its filled states, over all its element's atoms, and its marks are the means around their 10% and 90% points. Its count includes its share of the bonds, so a formally empty shell has one too.", "Energies are from the Fermi level, and states are counted down to −12 eV, or −17 for Al 3p and Si 3p. A shell may have gaps between its marks, so its centre is a mean and needn't be a level. Weight in a distant band can pull a mark far out, and the centre too.", "Densities of states are of both spins, and are converged to about 5%, except beside narrow peaks and in dips. Those at the Fermi level are averaged over about 0.1 eV, so beside a steep edge they take in its tail.", "The rest of the states lies in shells that aren't named, such as most elements' outer s, or in no orbital, as between the atoms. Most metals' empty p shells aren't projected on, so their neighbours' counts and shares take in part of that weight."], "caution": "The crystal's structure or ground state is in some doubt; see the notes after the results.", "values": {"filled_shells": {"Ni 3d": {"electrons_per_atom": 8.9, "centre_eV": -2.15, "lower_mark_eV": -4.2, "upper_mark_eV": -0.7}, "Al 3p": {"electrons_per_atom": 2.4, "centre_eV": -4.38, "lower_mark_eV": -7.6, "upper_mark_eV": -1.8}, "Si 3p": {"electrons_per_atom": 3.0, "centre_eV": -5.1, "lower_mark_eV": -7.6, "upper_mark_eV": -2.2}}, "states_at_the_fermi_level_per_eV_per_atom": 0.62, "mean_states_per_eV_per_atom_in_ranges_from_the_fermi_level": {"−1.5 to 0 eV": 1.8, "−0.3 to 0 eV": 0.63, "0 to 0.3 eV": 0.45, "0 to 1.5 eV": 0.43}, "shares_at_the_fermi_level_percent": {"Ni 3d": 93, "Si 3p": 2, "Al 3p": 1, "the rest": 4}, "states_at_the_fermi_level_per_eV_per_atom_of_its_element": {"Ni 3d": 0.77, "Al 3p": 0.053, "Si 3p": 0.074}}, "structure": {"cell": {"a": 3.485, "c": 10.455}, "sites": [["Ni", "1a", 0, 0, 0], ["Ni", "2e", 0, 0.5, 0.5], ["Ni", "2g", 0, 0, 0.3364], ["Ni", "4i", 0, 0.5, 0.172], ["Al", "1c", 0.5, 0.5, 0], ["Si", "2h", 0.5, 0.5, 0.3332]], "relaxed_in": "r²SCAN", "starting_structure": "a calculated one from the Alexandria database"}, "ground_state": {"method": "r²SCAN", "program": "our DFT code", "energy_above_hull_meV_per_atom": 1, "magnetic_order": "ferromagnetic", "kind_of_order_is_decided_in_this_method": false}, "notes_on_the_results": {"notes": ["Within 1.5 eV of the Fermi level the density of states, per eV and atom and averaged over about 0.1 eV, is highest (3.04) at −1.45 eV. It stays above half of that from −1.73 to −0.68 eV, which reaches beyond those 1.5 eV. Within 1.5 eV of the Fermi level it is lowest (0.27) at +0.40 eV.", "The remaining notes are on the crystal's structure and ground state.", "The magnetic order is undecided, since the lowest states are too close to rank with confidence. DFT often gives a metal weak moments that the real one lacks, so this one's may not be real."]}, "run_times": {"this_property": ["Our DFT code, r²SCAN single point with density of states (12 atoms, 400 k-points, 2,527-point k-mesh for the density of states, spin-polarised): 53 s on 16 vCPUs (AMD EPYC)."]}}